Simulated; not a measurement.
{"formula": "Ca2TaPt3Ge4", "space_group": "P-4m2", "property": "Bader charges", "method": {"name": "r²SCAN, with Bader's analysis of the density", "program": "our DFT code", "known_error": "In our tests on over 100 crystals, our DFT code's and VASP's mean charges of an element differed by 0.01 e in the median, and by about 0.3 e at most, in perchlorates, where our DFT code's match a calculation with all the electrons."}, "notes": ["Sites are numbered by element in the order of the structure's list, and are given only where an element's atoms differ by 0.05 e or more.", "A Bader charge is not an oxidation state: in a salt it's usually smaller, and in an alloy it also counts how the atoms share the space.", "Our own script averages the atoms' charges, and gives any maximum of the density on a bond between two like atoms of a non-metal or metalloid to those atoms.", "Electrons between the atoms, as in an electride, count as an atom's unless the density has a maximum there.", "The values leave out spin–orbit coupling."], "structure": {"cell": {"a": 4.155, "c": 11.045}, "sites": [["Ca", "2g", 0, 0.5, 0.2552], ["Ta", "1a", 0, 0, 0], ["Pt", "1b", 0.5, 0.5, 0], ["Pt", "2g", 0, 0.5, 0.628], ["Ge", "1c", 0.5, 0.5, 0.5], ["Ge", "1d", 0, 0, 0.5], ["Ge", "2g", 0, 0.5, 0.8557]], "relaxed_in": "r²SCAN", "starting_structure": "a calculated one from the Alexandria database"}, "values": {"mean_charges_e": {"Ca": 1.45, "Ta": 1.19, "Pt": -1.3, "Ge": -0.04}, "charges_of_unlike_sites_e": {"Ge1": 0.43, "Ge2": 0.43, "Ge3": -0.51}, "mean_basin_volumes_Å3": {"Ca": 13.5, "Ta": 16.7, "Pt": 25.1, "Ge": 17.9}}, "ground_state": {"method": "r²SCAN", "program": "our DFT code", "energy_above_hull_meV_per_atom": 59, "magnetic_order": "none"}, "run_times": {"this_property": ["Our DFT code, r²SCAN single point with Bader charges (10 atoms, 432 k-points): 38 s on 4 vCPUs (AMD EPYC)."]}}